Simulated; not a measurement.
{"formula": "Rb2Sc2PaSe6", "space_group": "C2/m", "property": "Bader charges", "method": {"name": "r²SCAN+rVV10, with Bader's analysis of the density", "program": "our DFT code", "known_error": "In our tests on over 100 crystals, our DFT code's and VASP's mean charges of an element differed by 0.01 e in the median, and by about 0.3 e at most, in perchlorates, where our DFT code's match a calculation with all the electrons."}, "notes": ["A Bader charge is not an oxidation state: in a salt it's usually smaller, and in an alloy it also counts how the atoms share the space.", "Our own script averages the atoms' charges, and gives any maximum of the density on a bond between two like atoms of a non-metal or metalloid to those atoms.", "The values leave out spin–orbit coupling.", "The remaining notes are on the crystal's structure and ground state.", "Few compounds of Pa have been made, so a missing competing phase is likelier than usual.", "A partly filled 5f shell has several states in r²SCAN, and a calculation can end in one that is up to 0.1 eV per atom above the lowest, with another gap and another ranking of the magnetic orders.", "r²SCAN puts the filled 5f levels of protactinium too high and the empty ones too low, so the real gap may be much wider than r²SCAN's.", "With spin–orbit coupling a gap in r²SCAN+rVV10 is usually too narrow, so it needn't be nearer the real one than the gap without.", "r²SCAN+rVV10 can choose the wrong magnetic order, or give one to a crystal that really has none."], "caution": "The crystal's structure or ground state is in some doubt; see the notes after the results.", "values": {"mean_charges_e": {"Rb": 0.81, "Sc": 1.82, "Pa": 2.11, "Se": -1.23}, "mean_basin_volumes_Å3": {"Rb": 28.9, "Sc": 11.0, "Pa": 21.1, "Se": 37.2}}, "structure": {"cell": {"a": 6.933, "b": 12.086, "c": 8.367, "beta": 105.8}, "sites": [["Rb", "4g", 0, 0.1642, 0], ["Sc", "4h", 0, 0.3331, 0.5], ["Pa", "2c", 0, 0, 0.5], ["Se", "4i", 0.2857, 0, 0.3103], ["Se", "8j", 0.2349, 0.1727, 0.6892]], "relaxed_in": "r²SCAN+rVV10", "starting_structure": "a calculated one from the Alexandria database"}, "ground_state": {"method": "r²SCAN+rVV10", "program": "our DFT code", "energy_above_hull_meV_per_atom": 0, "magnetic_order": "ferromagnetic", "kind_of_order_is_decided_in_this_method": false}, "notes_on_the_results": {"notes": ["The basins leave out 4% of the cell, where the density is under 0.001 electrons per bohr³.", "The remaining notes are on the crystal's structure and ground state.", "The ground state's moments on protactinium are the spins alone, without the orbital moments that spin–orbit coupling brings. The real moments on protactinium, and their order, may be quite different, or they may vanish.", "The magnetic order is undecided, since the lowest states are too close to rank with confidence."]}, "run_times": {"this_property": ["Our DFT code, r²SCAN+rVV10 single point with Bader charges (11 atoms, 108 k-points, spin-polarised): 52 s on 16 vCPUs (Intel Xeon)."]}}